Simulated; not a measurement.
{"formula": "Cu3Ta7O19", "space_group": "P6_3/m", "property": "effective masses", "method": {"name": "r²SCAN without spin–orbit coupling or phonons, as the bare bands' conductivity masses, averaged over each edge's carriers at 300 K", "program": "The DFT code and BoltzTraP2 26.3.1"}, "notes": ["A carrier's mass is the harmonic mean over directions.", "The distance to the next band is the least at one k-point, among the states within 0.1 eV of the edge.", "Spin–orbit coupling on its heavy atoms can change the masses markedly.", "The remaining notes are on the crystal's structure and ground state.", "r²SCAN binds monovalent Cu in oxides too weakly against divalent Cu and the metal, by about 0.1 eV for each Cu atom in our test against measurement. So it makes Cu₂O unstable against CuO and Cu, though the real one is stable.", "r²SCAN puts Cu's and Ag's filled d levels too high, so such a compound's gap is typically 0.8 to 1.5 eV too narrow, and can close."], "caution": "Some of these results are doubtful; see the notes after them.", "values": {"electron_mass_mₑ": 0.75, "electron_masses_by_direction_mₑ": {"in the ab plane": 1.1, "along c": 0.47}, "electron_density_of_states_mass_mₑ": 1.8, "effective_density_of_conduction_states_at_300_K_per_cm3": 6.1e+19, "conduction_bottom_at": "M", "distance_to_the_next_conduction_band_eV": 0.23, "hole_mass_mₑ": 3.9, "hole_masses_by_direction_mₑ": {"in the ab plane": 3.1, "along c": 8.1}, "hole_density_of_states_mass_mₑ": 4.7, "effective_density_of_valence_states_at_300_K_per_cm3": 2.5e+20, "valence_top_at": "Γ", "distance_to_the_next_valence_band_eV": 0.0}, "structure": {"cell": {"a": 6.229, "c": 20.213}, "sites": [["Cu", "6g", 0.5, 0, 0], ["Ta", "2b", 0, 0, 0], ["Ta", "12i", 0.0295, 0.3354, 0.1566], ["O", "4e", 0, 0, 0.1623], ["O", "4f", "1/3", "2/3", 0.1376], ["O", "6h", 0.0749, 0.362, 0.25], ["O", "12i", 0.029, 0.2773, 0.0563], ["O", "12i", 0.0855, 0.4196, 0.6543]], "relaxed_in": "r²SCAN", "starting_structure": "a calculated one from the Materials Project"}, "ground_state": {"method": "r²SCAN", "program": "dft", "energy_above_hull_meV_per_atom": 20, "magnetic_order": "none"}, "notes_on_the_results": {"notes": ["Two bands meet at the valence top.", "The gap of these bands, 1.40 eV, is well under HSE06's with spin–orbit coupling, 2.43, so their edges may be other states than the real ones, or have other shapes."], "on_the_method": {"known_error": "We have no test on bands as narrow as its holes', whose masses depend strongly on the functional, and whose real carriers often hop as small polarons."}}, "run_times": {"this_property": ["r²SCAN single point with band energies, 6 runs (58 atoms, 32 k-points): from 25 s (bands at 18 k-points) to 2.8 min (bands at 320 k-points) on 16 vCPUs (AMD EPYC), summing to 10 min.", "BoltzTraP2, band interpolation and Boltzmann transport (58 atoms, 8 bands, 604 irreducible k-points): 12 s on 4 vCPUs (Intel Xeon).", "Together these used 2.7 vCPU-hours."]}}